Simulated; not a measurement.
{"formula": "Ca4PtAg", "space_group": "P4/mmm", "property": "electric field gradients and quadrupole couplings", "method": {"name": "r²SCAN", "program": "dft", "known_error": "These runs use's own PAW data, which differ from the ground state's."}, "notes": ["The gradients are for atoms at rest. Vzz is the tensor's principal value of largest size. A coupling is the size of eQVzz/h, for the isotope's tabulated quadrupole moment Q (Stone, IAEA, INDC(NDS)-0833, 2021).", "Spin–orbit coupling is left out, which can move the gradients at and beside Pt. In our tests it moved some heavy elements' by next to nothing, and Bi's in Bi₂Se₃ by over half.", "We haven't compared a gradient at Pt with measurement, so the known error doesn't cover it."], "caution": "Some of these results are doubtful; see the notes after them.", "structure": {"cell": {"a": 5.027, "c": 7.182}, "sites": [["Ca", "4i", 0, 0.5, 0.2368], ["Pt", "1a", 0, 0, 0], ["Ag", "1d", 0.5, 0.5, 0.5]], "relaxed_in": "r²SCAN", "starting_structure": "a calculated one from the Alexandria database"}, "values": {"sites": {"Ca": {"Vzz_1e21_V_per_m2": -0.69, "asymmetry": 0.78, "isotope": "43Ca", "quadrupole_coupling_size_MHz": 0.679, "highest_NQR_line_MHz": 0.136}, "Pt": {"Vzz_1e21_V_per_m2": 0.3, "asymmetry": 0.0, "Vzz_axis": "along c"}, "Ag": {"Vzz_1e21_V_per_m2": -1.04, "asymmetry": 0.0}}}, "ground_state": {"method": "r²SCAN", "program": "dft", "energy_above_hull_meV_per_atom": 79, "magnetic_order": "none"}, "notes_on_the_results": {"notes": ["By Löwdin's projections in the DFT code, Pt's d orbitals hold 9.25 electrons, and dxy + dx²−y² − (dxz + dyz)/2 − dz² is −0.02, with z along the axis of Vzz. These counts move charge from anions to cations, so they compare only between sites with like neighbours, and to about 0.03 electron. A positive imbalance makes Vzz more positive, but uneven p orbitals, which aren't counted, often outweigh it.", "The gradient at Pt is what is left of large parts that cancel.", "At Ca and Ag, a coarser mesh of k-points may change the gradient by up to a quarter, or by 0.04 × 10²¹ V/m² where it is small."]}, "run_times": {"this_property": ["r²SCAN single point with electric field gradients (6 atoms, 2,048 k-points): 1.7 min on 4 vCPUs (Intel Xeon).", "r²SCAN single point with electric field gradients on a coarser k-mesh as a check (6 atoms, 972 k-points): 28 s on 4 vCPUs (Intel Xeon).", "r²SCAN single point (6 atoms, 490 k-points): 11 s on 4 vCPUs (AMD EPYC).", "Together these used 9.3 vCPU-minutes."]}}